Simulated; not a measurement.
{"formula": "CsCrP2Se5S2", "space_group": "C2", "property": "refractive index and optical absorption", "method": {"name": "r²SCAN+rVV10 by independent particles, moved to HSE06's gap, without excitons, local fields, phonons or spin–orbit coupling", "program": "dft", "known_error": "We have no test on magnets, and in our tests on 54 other crystals with direct gaps over 1.2 eV, it missed the refractive index measured below the gap by 3% on average."}, "notes": ["In a magnet one shift for all transitions is crude, and those within an ion's own shell, which colour many such crystals, are missing.", "HSE06 can open a false gap in a magnetic chalcogenide, pnictide or intermetallic compound of V, Cr, Fe, Co or Ni that is really a metal, or make a real gap far too wide: in one of our tests three times the measured one.", "The onsets share the error of HSE06's gap. In our tests on 44 magnetic insulators of 3d metals, HSE06 missed the measured gap, mostly an edge of absorption, by 0.7 eV on average, and was usually too wide.", "The remaining notes are on the crystal's structure and ground state.", "Without a U, the gap in r²SCAN+rVV10 of a compound with moments on an open d shell can be several times too narrow.", "r²SCAN+rVV10 can choose the wrong magnetic order, or give one to a crystal that really has none."], "structure": {"cell": {"a": 9.039, "b": 9.729, "c": 6.946, "beta": 99.29}, "sites": [["Cs", "2a", 0, 0, 0], ["Cr", "2b", 0, 0.5807, 0.5], ["P", "4c", 0.2013, 0.2395, 0.5767], ["Se", "2b", 0, 0.0944, 0.5], ["Se", "4c", 0.1472, 0.6118, 0.2197], ["Se", "4c", 0.1824, 0.7581, 0.6749], ["S", "4c", 0.1452, 0.4115, 0.7099]], "relaxed_in": "r²SCAN+rVV10", "starting_structure": "a calculated one from the Open Quantum Materials Database"}, "values": {"refractive_index_at_long_wavelengths": 2.43, "electronic_permittivity": 5.92, "refractive_index_at_589_nm": 2.65, "refractive_index_at_589_nm_by_polarisation": {"perpendicular to the ab plane": 2.45, "along b": 2.67, "along a": 2.81}, "birefringence_at_long_wavelengths": 0.243, "birefringence_at_589_nm": 0.361, "abbe_number": null, "onset_of_direct_absorption_at_1_per_μm_eV": 2.67, "onset_above_band_gap_eV": 0.09, "onset_of_direct_absorption_at_10_per_μm_eV": 2.95, "direct_absorption_at_589_nm_per_μm": 0, "efficiency_of_an_ideal_solar_cell_0.5_μm_thick_by_direct_absorption_percent": 9.0}, "ground_state": {"method": "r²SCAN+rVV10", "program": "dft", "energy_above_hull_meV_per_atom": 0, "magnetic_order": "antiferromagnetic"}, "notes_on_the_results": {"notes": ["Every transition is moved up by 0.78 eV, which makes the least direct gap 2.66 eV, as in HSE06. The band gap in HSE06 is 2.58 eV, and without phonons nothing is absorbed between the two.", "The transition across r²SCAN+rVV10's least direct gap is weak: its Kane energy 2|p|²/m is 0.20 eV, as a mean over polarisations. The first transition at that point whose mean Kane energy is 1 eV or more lies 0.66 eV higher.", "Some polarisation reaches 1 per μm at 2.66 eV, and at 2.83 eV all of them do, a spread of 0.17 eV. The first polarisation lies along b and the last at 20° from c, 90° apart.", "Up to 10 eV, the mean ε₂, smoothed by 0.1 eV, has 5 peaks, of which the lowest in energy and the most prominent are 5.7 at 3.7 eV, 5.8 at 5.3 eV, 5.7 at 7.3 eV and 5.8 at 9.0 eV.", "The mean index rises by 0.2612 from 656 to 486 nm, for an Abbe number of 6.3, which doesn't count, since the crystal absorbs at or near those wavelengths.", "Sunlight (AM1.5G) offers 5.3 mA/cm² above the band gap of 2.58 eV, of which a film 500 nm thick on a mirror, with no reflection at its front, absorbs 4.3 by direct transitions. With only the radiative loss of a perfect absorber with that gap, a film's efficiency would be 9.0%."]}, "run_times": {"this_property": ["HSE06 single point with band energies (22 atoms, 12 k-points, bands at 8 k-points, spin-polarised): 2.1 min on 16 vCPUs (Intel Xeon).", "r²SCAN+rVV10 single point with independent-particle optics (22 atoms, 64 k-points, 243 bands, k·p interpolation between the k-points, spin-polarised): 88 s on 16 vCPUs (AMD EPYC).", "r²SCAN+rVV10 single point with independent-particle optics (22 atoms, 64 k-points, 1 k-point for the optics, 50 empty bands, spin-polarised): 79 s on 16 vCPUs (AMD EPYC).", "Together these used 78 vCPU-minutes."]}}